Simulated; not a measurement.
{"formula": "Bi7Ta3O18", "space_group": "P1", "property": "surface energy and band edges", "of": {"face": "(0 1 -1)", "terminations": ["O (out of BiO2), with Ta at 0.39 Å, BiO2 at 0.76 Å and BiO at 1.09 Å beneath it as cut", "BiO (out of BiO2), with BiO3 at 0.39 Å beneath it as cut"]}, "method": {"name": "r²SCAN on a slab", "program": "dft"}, "notes": ["The cut shares one plane's atoms unevenly between the two sides, and a face that ends in a whole plane can have very different values.", "The slab's two sides differ, so its energy and stress are their means, and any pair of numbers is in the order of the terminations.", "The slab is bare and stoichiometric. A learned potential (PET-OMat) chose its cut.", "The values leave out spin–orbit coupling.", "The remaining notes are on the crystal's structure and ground state.", "With spin–orbit coupling a gap in r²SCAN is usually too narrow, so it needn't be nearer the real one than the gap without."], "caution": "Some of these results are doubtful; see the notes after them.", "structure": {"cell": {"a": 6.655, "b": 7.613, "c": 16.687, "alpha": 103.15, "beta": 94.23, "gamma": 90.06}, "sites": [["Bi", "1a", 0, 0, 0], ["Bi", "1a", 0.0025, 0.4811, 0.9764], ["Bi", "1a", 0.132, 0.0336, 0.5845], ["Bi", "1a", 0.1297, 0.5413, 0.6197], ["Bi", "1a", 0.2998, 0.9045, 0.7992], ["Bi", "1a", 0.3573, 0.3889, 0.7959], ["Bi", "1a", 0.4681, 0.7556, 0.016], ["Bi", "1a", 0.4751, 0.2534, 0.0173], ["Bi", "1a", 0.6162, 0.8046, 0.616], ["Bi", "1a", 0.6292, 0.2927, 0.5884], ["Bi", "1a", 0.669, 0.0984, 0.2009], ["Bi", "1a", 0.7206, 0.5939, 0.1897], ["Bi", "1a", 0.9013, 0.7033, 0.4116], ["Bi", "1a", 0.9587, 0.2159, 0.4048], ["Ta", "1a", 0.1915, 0.8427, 0.188], ["Ta", "1a", 0.1952, 0.341, 0.1902], ["Ta", "1a", 0.418, 0.4611, 0.4167], ["Ta", "1a", 0.4237, 0.9566, 0.4119], ["Ta", "1a", 0.828, 0.6462, 0.7936], ["Ta", "1a", 0.8334, 0.1417, 0.7908], ["O", "1a", 0.1228, 0.579, 0.7598], ["O", "1a", 0.1276, 0.1781, 0.7781], ["O", "1a", 0.1179, 0.505, 0.434], ["O", "1a", 0.1239, 0.9272, 0.4443], ["O", "1a", 0.1348, 0.5978, 0.2007], ["O", "1a", 0.1625, 0.3143, 0.0606], ["O", "1a", 0.1655, 0.739, 0.0616], ["O", "1a", 0.2421, 0.0777, 0.1605], ["O", "1a", 0.2882, 0.8222, 0.6656], ["O", "1a", 0.303, 0.9275, 0.2993], ["O", "1a", 0.3086, 0.9812, 0.9652], ["O", "1a", 0.3179, 0.3677, 0.2978], ["O", "1a", 0.316, 0.4717, 0.9347], ["O", "1a", 0.333, 0.3243, 0.6473], ["O", "1a", 0.3575, 0.2192, 0.4375], ["O", "1a", 0.4568, 0.9779, 0.5372], ["O", "1a", 0.4601, 0.563, 0.5369], ["O", "1a", 0.4711, 0.6983, 0.3952], ["O", "1a", 0.4912, 0.3664, 0.156], ["O", "1a", 0.4913, 0.7872, 0.1577], ["O", "1a", 0.5472, 0.1005, 0.8026], ["O", "1a", 0.553, 0.7032, 0.8035], ["O", "1a", 0.6449, 0.0378, 0.0725], ["O", "1a", 0.6947, 0.0068, 0.4012], ["O", "1a", 0.6992, 0.4034, 0.4058], ["O", "1a", 0.7378, 0.5294, 0.0644], ["O", "1a", 0.7766, 0.5397, 0.6687], ["O", "1a", 0.7744, 0.1382, 0.6723], ["O", "1a", 0.798, 0.41, 0.8208], ["O", "1a", 0.8812, 0.7813, 0.5385], ["O", "1a", 0.8872, 0.8817, 0.764], ["O", "1a", 0.9038, 0.1604, 0.912], ["O", "1a", 0.9113, 0.8939, 0.197], ["O", "1a", 0.9153, 0.2987, 0.2016], ["O", "1a", 0.9311, 0.7474, 0.9066], ["O", "1a", 0.9693, 0.2572, 0.533]], "relaxed_in": "r²SCAN", "starting_structure": "a measured one from the Crystallography Open Database", "slab": {"atoms": 168, "thickness_A": 22.2, "surface_cell": {"a": 6.66, "b": 16.69, "gamma": 85.7}}}, "values": {"mean_surface_energy_J_per_m2": null, "ionisation_energy_eV": null, "electron_affinity_eV": null}, "ground_state": {"method": "r²SCAN", "program": "dft", "energy_above_hull_meV_per_atom": 3, "magnetic_order": "none"}, "notes_on_the_results": {"notes": ["As cut, the slab has an electric field inside, from a polar cut or from charge that passes between its sides, and it wasn't relaxed. Another termination of this face needn't have one. Such a field tilts a slab's levels, and makes its energy depend on its thickness. So its figures are unreliable, and none is given as a value.", "The cut breaks 11.7 Bi–O (2.20 to 2.68 Å) and 3.6 Ta–O (1.95 to 2.02 Å) bonds per nm², besides 0.9 Bi–O (2.72 Å) contacts, for the two new faces together.", "The remaining notes are on the crystal's structure and ground state.", "The ground state's band edges weren't searched for again with spin–orbit coupling, so its gap with that may be too wide.", "Without spin–orbit coupling, a wide gap in r²SCAN of an oxide of Bi is typically within about 10% of the measured edge of absorption."], "on_the_method": {"known_error": "None applies, since it gives no value."}}, "run_times": {"this_property": ["The learned potential PET-OMat, first guess at the structure, which DFT may not use (56 atoms): 16 s on 4 vCPUs (Intel Xeon).", "The learned potential PET-OMat, screening and relaxations of candidate slabs, 6 runs: from 3.8 min (at most 128 atoms, 1 face) to 25 min (at most 128 atoms, 9 faces) on 16 vCPUs, summing to 53 min.", "r²SCAN single point, 32 runs: from 24 s (56 atoms, 32 k-points) to 23 min (168 atoms, 32 k-points, cell with vacuum) on 16 vCPUs, summing to 4.4 h.", "r²SCAN single point, 2 runs (56 atoms, 24 k-points): 2.2 to 3.5 min each on 4 vCPUs (Intel Xeon).", "r²SCAN relaxation in a fixed cell, 2 runs (3 k-points, cell with vacuum): 4.0 min (112 atoms, 10 steps) and 9.8 min (168 atoms, 20 steps) on 16 vCPUs (Intel Xeon).", "r²SCAN single point with band energies, 3 runs: from 19 s (56 atoms, 9 k-points, bands at 1 k-point) to 6.6 min (168 atoms, 8 k-points, bands at 17 k-points, cell with vacuum) on 16 vCPUs, summing to 7.4 min.", "HSE06 single point with band energies (56 atoms, 9 k-points, bands at 3 k-points): 2.2 min on 32 vCPUs (Intel Xeon).", "Together these used 92 vCPU-hours.", "These runs were for 11 cuts of its faces together."]}}